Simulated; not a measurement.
{"material": "amorphous SiO₂/largely crystalline HfO₂ with an oxide layer of 50% Dy and 50% La, at 3.6×10¹⁴ cations/cm²", "family": "thinner and thicker dipole layers between amorphous silica and largely crystalline hafnia", "design": {"dopant": "La", "codopant": "Dy", "share": 50, "cations": 4}, "added_cations_1e14_per_cm2": {"Dy": 1.81, "La": 1.81}, "method": "Learned potentials made this structure. NEP89 quenched the two films, and PET-MAD relaxed them, and then, with every mass set to 25 u, melted the middle of the stack at 5000 K, held it at 3200 K for 4.5 ps, cooled it to 1400 K in 9 ps and then to 100 K, and relaxed it. r²SCAN in our DFT code at 500 eV (PAW, Γ point, dipole correction) then relaxed it for up to 12 steps, towards 0.12 eV/Å. Atoms tagged 0 stayed where the potentials put them, and those tagged 2 moved as one body. The undoped stacks' and crystalline oxides' values were calculated beforehand in our DFT code, with the same PAW files. A threshold shift is the vacuum step of a blank, which is the same stack with a layer of HfO₂, less this stack's. The learned potential is poor for open 4f shells, so it melted Y in place of Dy, and only the DFT relaxation tells the two apart. There Dy is trivalent, with its 4f electrons held in the core, so their levels are left out of the gap. The blank's layer has as many cations as this one. What HSE06 adds to the blank is taken from a blank with eight. No cell was tested for whether bonds still join the silica to the hafnia.", "check_against_measurements": "At this dose the method failed its check. With La, Al and Y, mean shifts from the blank were 0.165 V off, where predicting no shift gives 0.166, though the three came out in the measured order. From the stack with no layer, which wasn't the check's zero, they were 0.05 V off. The measured values were interpolated or scaled from other doses, and the other elements and quantities are unchecked at this one. Measured with Dy alone, in other stacks: about −0.25 V from a 1 nm cap, of which an unknown share reached the interface (Van Elshocht et al., Journal of Vacuum Science and Technology B 27, 209, 2009). Measured with La alone, in other stacks: −55 mV for each 10¹⁴/cm² (Suarez-Segovia et al., IEEE Electron Device Letters), and −0.35 V from a cap of unknown dose (Sato et al., VLSI Symposium 2008).", "limits": "There is no silicon channel, gate metal or fixed charge, and the layer was put at the interface by hand. The potentials have no explicit long-range electrostatics. PET-MAD's energies favour large dipoles more than r²SCAN's do, so it probably exaggerates differences between layers. The slab's free faces can set its gap. The melt's height is fixed by an assumed volume for each oxide, which the added thickness mostly repeats.", "note": "This is one small glass. Its step scatters from glass to glass by 0.6 to 1.2 V, depending on the layer, so only the mean of many is a prediction. A state's shares are as our DFT code divides it among the atoms, and another division would give other shares.", "caution": "Some of these results are doubtful; see the notes after them.", "zero_of_the_shifts": "The blank only adds HfO₂ to HfO₂, which should shift nothing, yet its vacuum step lies 0.21 ± 0.05 V from that of the stack with no layer, for an unknown cause. So the zero of these shifts is unsure by about that much, and those from the blank were mostly more negative than the measured ones.", "threshold_shift_of_all_cells_V": {"mean": -0.312, "standard_error": 0.072, "cells": 128, "mean_from_the_stack_with_no_layer": -0.099}, "r2SCAN": {"vacuum_step_hafnia_less_silica_eV": -1.265, "slab_gap_eV": 4.514, "highest_filled_state_shares": {"Si": 0.0, "O": 0.95, "Hf": 0.04, "Dy": 0.0, "La": 0.0}, "lowest_empty_state_shares": {"Si": 0.0, "O": 0.39, "Hf": 0.61, "Dy": 0.0, "La": 0.0}, "threshold_shift_V": -0.073, "largest_force_left_eV_per_angstrom": 0.849, "dopants": {"Dy": {"effective_coordination_number": 4.85, "oxygen_bond_angstrom": 2.222, "share_of_its_oxygens_on_Si": 0.36, "share_of_its_oxygens_on_Hf": 0.73}, "La": {"effective_coordination_number": 5.21, "oxygen_bond_angstrom": 2.444, "share_of_its_oxygens_on_Si": 0.7, "share_of_its_oxygens_on_Hf": 0.6}}, "Si_O_Si_bridges": 40, "oxygens_on_one_Si": 16, "O_O_bonds": 0}, "structure_from_the_learned_potentials": {"cell_angstrom": [10.5, 10.5, 28.0], "elements": "Si O O O O Si Si O O O Si O Si O O Si Si O Si Si O O O O O O O Si O O Si O O O O O O O Si O Si Si O O Si O Si O O O O Si O O O O Si O O O Si O O Si O O Si O O Si Si Si O O O O Hf O O Hf Hf O O O O O Hf O O O O O Hf O O O Hf O O O O O O Hf O O Hf Hf Hf O O O O O Hf O O Hf Hf Hf O O Hf O O Hf O O O O Hf Hf O O Hf O Hf O Hf Hf O Hf Hf O O Dy O Dy O O O O La La", "tags": "1111101001001000110101010100110100111100100110101001001000011110010110111121112112111211121211222122111121221212211111122222212121221122221222221111111111", "positions_angstrom": [[1.468, 4.347, 11.607], [9.526, 9.423, 11.982], [2.011, 0.435, 12.302], [2.452, 0.464, 16.565], [4.718, 2.691, 17.493], [1.683, 9.349, 5.932], [9.046, 7.016, 9.574], [3.358, 4.165, 8.528], [4.925, 0.256, 5.69], [8.312, 8.365, 9.985], [9.61, 0.079, 6.117], [5.833, 0.377, 8.157], [5.515, 2.033, 11.641], [0.012, 7.313, 8.809], [5.95, 8.423, 5.361], [5.747, 9.278, 8.427], [7.773, 1.764, 9.919], [4.598, 3.301, 12.0], [7.364, 8.308, 6.205], [8.009, 2.979, 12.398], [2.105, 6.207, 7.776], [2.695, 4.85, 12.541], [8.967, 1.576, 5.939], [0.313, 6.841, 14.407], [4.511, 8.769, 7.481], [5.416, 8.638, 9.857], [7.072, 8.589, 7.788], [4.584, 9.181, 5.887], [0.187, 4.891, 12.386], [4.802, 0.624, 11.813], [1.116, 0.447, 8.238], [6.25, 2.282, 10.206], [8.209, 4.13, 6.629], [3.106, 8.949, 5.209], [7.976, 6.138, 13.474], [4.036, 8.107, 11.944], [8.756, 2.384, 11.07], [7.782, 0.196, 10.237], [8.014, 2.541, 6.861], [8.266, 6.064, 8.529], [7.553, 5.886, 11.882], [0.682, 6.831, 7.404], [0.907, 7.991, 6.326], [10.393, 8.322, 16.499], [8.111, 9.434, 11.203], [1.533, 2.036, 8.223], [1.047, 7.43, 15.737], [8.243, 2.182, 8.433], [1.536, 5.093, 10.164], [2.145, 10.183, 7.244], [6.48, 2.259, 6.453], [2.023, 1.284, 10.897], [10.131, 0.107, 7.674], [10.202, 5.732, 6.748], [8.967, 3.24, 13.633], [7.892, 6.78, 6.036], [8.597, 5.654, 6.979], [3.987, 2.076, 7.263], [8.492, 9.428, 5.797], [8.899, 6.232, 11.001], [3.984, 4.15, 13.244], [3.839, 6.416, 9.844], [1.384, 2.724, 11.427], [5.31, 1.259, 6.894], [0.48, 10.253, 5.238], [3.282, 1.829, 9.938], [3.064, 2.584, 8.461], [1.226, 0.216, 9.87], [7.287, 4.312, 11.818], [2.675, 5.5, 9.096], [4.844, 7.366, 10.726], [9.473, 9.488, 15.8], [7.056, 3.155, 15.792], [3.828, 5.929, 19.028], [2.056, 9.339, 20.977], [4.083, 0.202, 14.509], [5.039, 9.524, 12.971], [0.346, 5.314, 19.103], [9.055, 9.339, 20.975], [3.83, 9.302, 16.162], [2.027, 7.062, 18.709], [3.806, 9.013, 22.79], [3.841, 0.372, 19.169], [0.551, 3.934, 15.292], [5.591, 0.234, 16.877], [2.052, 1.367, 20.775], [9.842, 4.988, 14.1], [0.246, 7.922, 19.066], [5.078, 8.373, 14.691], [5.555, 4.088, 20.975], [7.261, 2.559, 18.734], [9.056, 4.091, 20.979], [5.702, 6.567, 18.554], [6.732, 2.01, 12.804], [3.805, 1.32, 22.73], [0.304, 6.572, 22.74], [3.807, 10.452, 21.259], [6.166, 6.584, 11.336], [7.306, 6.571, 22.735], [2.057, 4.091, 20.974], [2.25, 8.354, 15.14], [7.558, 7.852, 18.532], [6.904, 9.216, 12.29], [5.535, 1.422, 18.648], [0.308, 3.761, 22.789], [9.145, 5.465, 16.977], [5.555, 7.867, 22.365], [0.304, 10.454, 21.26], [7.595, 4.068, 17.388], [7.304, 3.762, 22.791], [0.281, 0.444, 19.077], [0.305, 9.015, 22.789], [9.053, 1.368, 20.779], [9.492, 2.948, 17.644], [0.499, 4.265, 17.291], [1.764, 2.898, 17.911], [5.368, 8.141, 17.255], [8.962, 1.295, 18.63], [9.255, 6.753, 18.695], [9.055, 7.868, 22.366], [9.057, 6.619, 20.781], [3.807, 6.571, 22.737], [5.555, 2.616, 22.365], [5.553, 1.366, 20.779], [0.305, 1.321, 22.732], [2.087, 1.067, 18.449], [7.304, 9.012, 22.79], [2.835, 8.559, 17.82], [5.553, 6.614, 20.782], [8.912, 0.034, 16.978], [9.056, 2.616, 22.365], [2.054, 7.868, 22.369], [3.496, 3.04, 14.361], [7.264, 0.047, 19.044], [0.306, 5.206, 21.266], [5.556, 9.338, 20.973], [3.806, 5.205, 21.264], [7.306, 1.32, 22.736], [7.04, 9.339, 17.303], [7.306, 5.203, 21.264], [2.054, 6.619, 20.784], [2.056, 2.616, 22.361], [7.307, 10.454, 21.262], [3.805, 3.762, 22.789], [10.376, 10.149, 14.637], [6.235, 6.567, 14.918], [7.997, 8.741, 15.601], [5.233, 2.121, 15.484], [4.979, 5.18, 13.941], [6.186, 5.567, 16.884], [1.464, 6.259, 16.826], [7.352, 5.366, 19.16], [1.762, 1.508, 14.58], [0.882, 8.832, 12.806]]}, "structure_after_r2SCAN": {"cell_angstrom": [10.5, 10.5, 28.0], "elements": "Si O O O O Si Si O O O Si O Si O O Si Si O Si Si O O O O O O O Si O O Si O O O O O O O Si O Si Si O O Si O Si O O O O Si O O O O Si O O O Si O O Si O O Si O O Si Si Si O O O O Hf O O Hf Hf O O O O O Hf O O O O O Hf O O O Hf O O O O O O Hf O O Hf Hf Hf O O O O O Hf O O Hf Hf Hf O O Hf O O Hf O O O O Hf Hf O O Hf O Hf O Hf Hf O Hf Hf O O Dy O Dy O O O O La La", "tags": "1111101001001000110101010100110100111100100110101001001000011110010110111121112112111211121211222122111121221212211111122222212121221122221222221111111111", "positions_angstrom": [[1.4, 4.263, 11.539], [9.9, 9.317, 11.719], [2.248, 0.469, 12.231], [3.103, 0.215, 16.268], [4.793, 2.264, 17.396], [1.683, 9.349, 5.932], [9.054, 7.04, 9.533], [3.358, 4.165, 8.528], [4.925, 0.256, 5.69], [8.317, 8.39, 9.904], [9.61, 0.079, 6.117], [5.833, 0.377, 8.157], [5.504, 2.069, 11.537], [0.012, 7.313, 8.809], [5.95, 8.423, 5.361], [5.747, 9.278, 8.427], [7.906, 1.84, 9.972], [4.525, 3.324, 11.764], [7.364, 8.308, 6.205], [7.891, 3.144, 12.484], [2.105, 6.207, 7.776], [2.601, 4.733, 12.53], [8.967, 1.576, 5.939], [0.74, 6.742, 13.998], [4.511, 8.769, 7.481], [5.433, 8.672, 9.868], [7.072, 8.589, 7.788], [4.584, 9.181, 5.887], [0.02, 4.647, 12.217], [4.938, 0.597, 11.582], [1.116, 0.447, 8.238], [6.368, 2.31, 10.19], [8.209, 4.13, 6.629], [3.106, 8.949, 5.209], [8.105, 6.243, 13.347], [3.992, 8.139, 11.831], [8.738, 2.482, 11.247], [8.136, 0.281, 10.172], [8.014, 2.541, 6.861], [8.266, 6.064, 8.529], [7.603, 5.979, 11.805], [0.682, 6.831, 7.404], [0.907, 7.991, 6.326], [10.907, 8.07, 16.146], [8.432, 9.489, 11.099], [1.533, 2.036, 8.223], [1.584, 7.278, 15.285], [8.243, 2.182, 8.433], [1.531, 5.154, 10.17], [2.145, 10.183, 7.244], [6.48, 2.259, 6.453], [2.124, 1.263, 10.826], [10.131, 0.107, 7.674], [10.202, 5.732, 6.748], [8.597, 3.523, 13.872], [7.892, 6.78, 6.036], [8.597, 5.654, 6.979], [3.987, 2.076, 7.263], [8.492, 9.428, 5.797], [8.946, 6.249, 10.934], [3.985, 4.088, 13.102], [3.864, 6.409, 9.8], [1.388, 2.67, 11.23], [5.31, 1.259, 6.894], [0.48, 10.253, 5.238], [3.37, 1.786, 9.869], [3.064, 2.584, 8.461], [1.319, 0.157, 9.844], [7.223, 4.429, 11.766], [2.675, 5.5, 9.096], [4.843, 7.368, 10.671], [10.037, 9.285, 15.433], [7.246, 2.209, 16.315], [4.597, 5.666, 18.594], [2.864, 9.191, 20.5], [4.616, 0.102, 14.206], [5.341, 9.488, 12.685], [1.047, 5.147, 18.563], [9.862, 9.191, 20.498], [4.404, 9.123, 15.812], [2.759, 6.736, 18.236], [4.614, 8.864, 22.312], [4.718, 0.117, 18.745], [0.812, 3.73, 14.742], [6.07, -0.058, 16.51], [2.86, 1.218, 20.298], [9.958, 5.054, 14.024], [1.062, 7.736, 18.633], [5.447, 8.224, 14.289], [6.363, 3.939, 20.498], [8.024, 2.527, 18.695], [9.864, 3.943, 20.501], [6.457, 6.354, 18.121], [6.58, 2.182, 12.862], [4.613, 1.172, 22.252], [1.112, 6.424, 22.263], [4.615, 10.304, 20.782], [6.2, 6.708, 11.332], [8.114, 6.423, 22.258], [2.864, 3.942, 20.496], [2.737, 8.255, 14.741], [8.277, 7.718, 18.094], [7.255, 9.374, 12.209], [6.35, 1.35, 18.156], [1.116, 3.613, 22.311], [9.702, 5.288, 16.338], [6.363, 7.718, 21.888], [1.112, 10.306, 20.782], [8.235, 3.78, 17.121], [8.112, 3.613, 22.313], [1.099, 0.472, 18.593], [1.112, 8.866, 22.311], [9.861, 1.219, 20.301], [10.09, 2.802, 17.162], [1.072, 4.147, 16.688], [2.245, 2.636, 16.898], [6.124, 7.797, 16.733], [9.77, 1.135, 18.205], [10.012, 6.688, 18.226], [9.862, 7.719, 21.889], [9.864, 6.47, 20.304], [4.615, 6.422, 22.26], [6.363, 2.467, 21.888], [6.361, 1.218, 20.302], [1.113, 1.172, 22.254], [3.087, 1.123, 18.019], [8.111, 8.864, 22.312], [3.617, 8.197, 17.402], [6.361, 6.466, 20.304], [9.592, -0.158, 16.61], [9.863, 2.467, 21.887], [2.862, 7.72, 21.892], [3.688, 2.908, 14.192], [7.991, -0.062, 18.564], [1.114, 5.058, 20.789], [6.364, 9.189, 20.496], [4.614, 5.056, 20.787], [8.114, 1.171, 22.259], [7.649, 9.199, 16.882], [8.114, 5.054, 20.786], [2.862, 6.47, 20.307], [2.863, 2.467, 21.884], [8.114, 10.305, 20.785], [4.613, 3.613, 22.312], [10.934, 9.976, 14.305], [6.393, 6.378, 14.725], [8.555, 8.649, 15.176], [5.404, 1.886, 15.21], [4.99, 5.124, 13.772], [6.738, 5.136, 16.539], [2.087, 6.067, 16.288], [8.166, 5.233, 18.681], [1.9, 1.44, 14.556], [1.382, 8.732, 12.383]]}, "notes_on_the_results": {"known_limit": "Where our DFT code holds a lanthanide's 4f shell in the core, it uses pslibrary's PAW files with an added f projector. That projector was set by agreement with VASP, so a repeat in VASP isn't wholly independent. "}, "run_times": ["melt and quench of 2 cells with the learned potential PET-MAD, 64 runs (154 atoms): 1,974 to 5,751 s each on 4 vCPUs (AMD EPYC, Intel Xeon).", "r²SCAN relaxation in our DFT code, 128 runs (154 atoms): 101 to 719 s each on 16 vCPUs (AMD EPYC, Intel Xeon).", "HSE06 single point in our DFT code, 4 runs (154 atoms): 476 to 935 s each on 16 vCPUs (AMD EPYC, Intel Xeon)."]}